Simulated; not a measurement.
{"formula": "BaBe(PO4)F", "space_group": "Cc", "property": "surface energy and band edges", "of": {"face": "(0 0 1)", "terminations": ["F, with Be at 0.09 Å beneath it as cut", "BaO, with PO at 1.34 Å beneath it as cut"]}, "method": {"name": "r²SCAN on a slab", "program": "dft"}, "notes": ["The cut breaks 8.4 Ba–F (2.85 to 2.87 Å), 8.4 Ba–O (2.80 to 2.97 Å) and 4.2 Be–O (1.62 Å) bonds per nm², for the two new faces together.", "The slab's two sides differ, so its energy and stress are their means, and any pair of numbers is in the order of the terminations.", "The slab is bare and stoichiometric. A learned potential (PET-OMat) chose its cut.", "The remaining notes are on the crystal's structure and ground state.", "The gap in r²SCAN is typically 20 to 30% too narrow, by our tests."], "caution": "Some of these results are doubtful; see the notes after them.", "values": {"mean_surface_energy_J_per_m2": null, "ionisation_energy_eV": null, "electron_affinity_eV": null}, "structure": {"cell": {"a": 6.888, "b": 6.891, "c": 9.053, "beta": 111.98}, "sites": [["Ba", "4a", 0, 0.1255, 0], ["Be", "4a", 0.0933, 0.3831, 0.6643], ["P", "4a", 0.4303, 0.1362, 0.8349], ["O", "4a", 0.0075, 0.4354, 0.8029], ["O", "4a", 0.0871, 0.2067, 0.3406], ["O", "4a", 0.2148, 0.1767, 0.7023], ["O", "4a", 0.3985, 0.1256, 0.9951], ["F", "4a", 0.2468, 0.4558, 0.153]], "relaxed_in": "r²SCAN", "starting_structure": "a measured one from the Crystallography Open Database", "slab": {"atoms": 48, "thickness_A": 25.2, "surface_cell": {"a": 4.87, "b": 4.87, "gamma": 90.0}}}, "ground_state": {"method": "r²SCAN", "program": "dft", "energy_above_hull_meV_per_atom": 0, "magnetic_order": "none"}, "notes_on_the_results": {"notes": ["Those differ slightly, which adds to the error of any difference between the runs, and can by itself fail a check.", "As cut, the slab has an electric field inside, from a polar cut or from charge that passes between its sides, and it wasn't relaxed. Another termination of this face needn't have one. Such a field tilts a slab's levels, and makes its energy depend on its thickness. So its figures are unreliable, and none is given as a value.", "The remaining notes are on the crystal's structure and ground state.", "The crystal's relaxation began in space group P1 with 16 atoms in the primitive cell, and ended within 0.03 Å of the higher symmetry of space group Cc."], "on_the_method": {"known_error": "None applies, since it gives no value."}}, "run_times": {"this_property": ["The learned potential PET-OMat, first guess at the structure, which DFT may not use (16 atoms): 18 s on 4 vCPUs (AMD EPYC).", "The learned potential PET-OMat, screening and relaxations of candidate slabs, 5 runs (at most 128 atoms): from 3.0 min (1 face) to 16 min (15 faces) on 16 vCPUs (AMD EPYC), summing to 37 min.", "r²SCAN relaxation in a fixed cell, 2 runs (6 k-points, cell with vacuum): 35 s (48 atoms, 6 steps) and 61 s (80 atoms, 9 steps) on 16 vCPUs (AMD EPYC).", "r²SCAN single point, 18 runs: from 6 s (32 atoms, 3×3×3 k-mesh) to 4.8 min (96 atoms, 64 k-points, cell with vacuum) on 16 vCPUs (AMD EPYC), summing to 29 min.", "r²SCAN single point, 4 runs (16 atoms): from 18 s (63 k-points) to 28 s (90 k-points) on 4 vCPUs (AMD EPYC), summing to 92 s.", "r²SCAN single point with band energies (80 atoms, 9 k-points, bands at 17 k-points, cell with vacuum): 80 s on 16 vCPUs (AMD EPYC).", "r²SCAN single point with band energies, 2 runs (16 atoms, bands at 1 k-point): 13 s (32 k-points) and 16 s (50 k-points) on 4 vCPUs (AMD EPYC).", "HSE06 single point with band energies (16 atoms, 32 k-points, bands at 3 k-points): 23 s on 16 vCPUs (AMD EPYC).", "HSE06 single point (48 atoms, 4 k-points, cell with vacuum): 50 s on 16 vCPUs (AMD EPYC).", "r²SCAN single point, 2 runs (48 atoms, cell with vacuum): 82 s (25 k-points) and 6.4 min (144 k-points) on 16 vCPUs (AMD EPYC).", "Together these used 21 vCPU-hours.", "These runs were for 7 cuts of its faces together."]}}